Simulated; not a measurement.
{"reaction": "SiH(NMe2)3 + NH3 → Si(NH2)(NMe2)3 + H2", "what": "Exchange of H in tris(dimethylamino)silane (3DMAS) with NH3, in the gas", "ligands": {"NMe2": "dimethylamido", "NH2": "amido"}, "about": "Each species is calculated as one uncharged molecule in vacuum, in its lowest form found, whatever its form in a real solid, liquid or vapour. Molecules are chosen to fill series, and some have never been made.", "series": ["Exchange of X in Si(NMe2)3X with NH3, in the gas", "Exchange of H in SiHZ3 with NH3, in the gas", "Exchange of H in SiH(NMe2)3 with a co-reactant, in the gas"], "method": {"program": "The DFT code, in Gaussian basis sets, with all electrons and scalar relativity (X2C).", "structures": "Shapes, conformers and spins were searched with the learned potential OrbMol-v2. The lowest few of each spin were then relaxed in PBE0-D3(BJ), which also gave the harmonic vibrations. That used x2c-TZVPPall on C and H, and the energies' basis on other atoms.", "energies": "Single points on those structures, each with a search for lower electronic states, in x2c-TZVPPall (quadruple zeta from K on) with added diffuse functions, and with no counterpoise correction. Open shells are unrestricted, and so is a singlet where that lowers it. Each species has the spin that is lowest in ωB97M-V, which is the main method. ωB97M(2) is a double hybrid.", "CCSD(T)": "On restricted Hartree–Fock orbitals, in x2c-TZVPPall, plus MP2's change on going to x2c-QZVPPall with added diffuse functions. Hf to Hg instead have cc-pwCVTZ-PP and cc-pwCVQZ-PP, with core potentials. The valence is correlated, with any shells just under it, and the rest is frozen. It isn't extrapolated to a complete basis.", "thermal_terms": "An ideal gas at 1 bar, of rigid rotors with PBE0-D3(BJ)'s unscaled harmonic vibrations. The entropy of modes under about 100 cm⁻¹ is damped by Grimme's formula. Only one conformer counts, so entropies and free energies of floppy molecules are rough. All the methods share these terms, and the spin–orbit shift.", "charges_and_bond_orders": "Intrinsic charges and spin populations come from the DFT code's own form of intrinsic atomic orbitals, and bond orders are Wiberg–Mayer indices in similar orbitals.", "spin_orbit_coupling": "Only degenerate radicals' first-order lowering is counted, from their PBE0 orbitals, or for a free atom from the DFT code's built-in PBE atom."}, "check_against_measurements": "On 30 measured exchange enthalpies (nearly all the mean, per ligand, of replacing all of a centre's halides, methyls or hydrides with HF or water), ωB97M-V is off by a mean of 5 kJ/mol (11%), and passes the marks that were set beforehand. Its changes between like molecules are 19% off, and 58 of the 58 clear ones have the right sign. The other methods' mean errors are PBE0-D3(BJ) 15% on 32, r²SCAN-D4 10% on 32, ωB97M(2) 9.7%, CCSD(T) 7.6%. Cases that the two ωB97M functionals were probably fitted to don't count for those.", "check_of_the_search": "Of 139 random reactions that were searched again, with 2.5 times the effort and other random starts, 0 of 263 species and 2 of 32 saddles came out over 4 kJ/mol lower. The largest fall in a barrier was 41 kJ/mol (13%). The reaction enthalpies moved by a mean of 0.1 kJ/mol (0.04%). That leaves out 1 whose repeat hadn't ended.", "products_less_reactants": {"enthalpy_at_298_K_kJ_per_mol": {"ωB97M-V": -56.1, "PBE0-D3(BJ)": -50.0, "r²SCAN-D4": -57.5, "ωB97M(2)": -53.7, "CCSD(T)": -55.7}, "agreement": "The 5 values agree on its sign. They span 7 kJ/mol, or 13% of ωB97M-V's.", "its_parts_kJ_per_mol": {"ωB97M-V electronic energy": -41.8, "spin–orbit shift": 0.0, "PBE0-D3(BJ) zero-point energy": -17.8, "heating to 298 K": 3.4}, "PBE0-D3(BJ)_entropy_at_298_K_J_per_mol_K": -28, "ωB97M-V_Gibbs_energy_at_1_bar_kJ_per_mol": {"298 K": -48, "500 K": -43, "700 K": -41}, "D3(BJ)_dispersion's_part_of_PBE0's_value_kJ_per_mol": -8.4}, "barrier": {"path": "One step, in the reactant's spin, in which one molecule of the co-reactant binds to the centre, and passes a hydrogen to the leaving ligand's donor atom. No other mechanism was searched, and one may be faster. Any complex of the two reactants isn't calculated here. Where a Lewis acid meets a base such as NH3 or H2O, the barrier from their complex can be higher by 100 kJ/mol or more.", "search": "It's the lowest found in 40 tries with the learned potential OrbMol-v2, refined in PBE0-D3(BJ). Only the potential's own saddle, which lies close by, was followed downhill to both sides.", "check_against_measurements": "This kind of step is unchecked, as the check had no such case. A check on 9 measured activation energies (of β-hydride elimination from alkyls of B, Al and Ga, and of the decay of SiH4, Si2H6 and GeH4) missed its marks, as only 5 gave a saddle in PBE0. With ωB97M-V added for such saddles, 9 of the same cases give one, and ωB97M-V is off by a mean of 10 kJ/mol (6.3%), and most on Si2H6, whose saddle lies under its products. Its changes between like molecules are 83% off, and too few are clear for a verdict.", "from_the_separate_reactants_to_the_saddle_without_tunnelling": {"enthalpy_at_298_K_kJ_per_mol": {"ωB97M-V": 165.9, "PBE0-D3(BJ)": 153.2, "r²SCAN-D4": 151.5, "ωB97M(2)": 171.7, "CCSD(T)": 173.1}, "agreement": "The 5 values agree on its sign. They span 22 kJ/mol, or 13% of ωB97M-V's.", "its_parts_kJ_per_mol": {"ωB97M-V electronic energy": 175.3, "spin–orbit shift": 0.0, "PBE0-D3(BJ) zero-point energy": -3.4, "heating to 298 K": -6.0}, "PBE0-D3(BJ)_entropy_at_298_K_J_per_mol_K": -163, "ωB97M-V_Gibbs_energy_at_1_bar_kJ_per_mol": {"298 K": 214, "500 K": 247, "700 K": 278}, "D3(BJ)_dispersion's_part_of_PBE0's_value_kJ_per_mol": -17.2}, "saddle_in_PBE0-D3(BJ)": {"imaginary_wavenumber_cm⁻¹": 1240, "breaking": [{"bond": "N–H", "length_Å": 1.2, "order": 0.5}, {"bond": "Si–H", "length_Å": 1.89, "order": 0.29}], "forming": [{"bond": "H–H", "length_Å": 1.125, "order": 0.31}, {"bond": "Si–N", "length_Å": 1.895, "order": 0.53}], "moving_hydrogen's_intrinsic_charge_e": 0.27, "centre's_intrinsic_charge_e": 1.41, "atoms_Å": "Si 0.000 0.000 0.000; H -0.089 1.753 -0.702; C 0.435 -2.210 1.626; N -0.289 -1.657 0.509; C -0.900 -2.694 -0.273; H -0.238 -2.746 2.309; H 0.929 -1.419 2.191; H 1.206 -2.929 1.309; H -0.163 -3.399 -0.693; H -1.592 -3.292 0.337; H -1.468 -2.288 -1.109; C 0.471 2.051 1.806; N -0.149 0.781 1.531; C -1.122 0.415 2.526; H -0.248 2.882 1.777; H 0.929 2.042 2.803; H 1.251 2.268 1.079; H -1.600 -0.528 2.263; H -1.903 1.183 2.627; H -0.660 0.295 3.516; C 2.254 1.024 -1.398; N 1.482 -0.083 -0.886; C 2.236 -1.312 -1.013; H 3.189 1.152 -0.836; H 2.529 0.853 -2.447; H 1.682 1.947 -1.341; H 2.539 -1.466 -2.057; H 3.155 -1.290 -0.411; H 1.648 -2.170 -0.704; N -1.557 0.175 -1.067; H -1.042 1.259 -1.037; H -1.517 -0.218 -1.998; H -2.452 -0.022 -0.637"}}, "rates": {"method": "Transition-state theory for this one path, with no tunnelling or recrossing, for a free precursor molecule in 100 Pa of the co-reactant. It's capped where the step or its reverse would outrun the collisions of hard spheres 5 Å across. Where the two bind by over about 90 kJ/mol, most of the precursor can be held as their complex, and reacts more slowly than this. It's the forward rate alone, in the high-pressure limit, so a small molecule at a reactor's pressure can be far slower, and a surface far faster. The rates aren't checked against measurements, and an error of 10 kJ/mol changes one 8-fold at 300 °C. The methods share their entropies, whose error can be tenfold too, and isn't in the spread.", "200 °C": {"log10_of_the_rate_per_s": {"ωB97M-V": -16.8, "PBE0-D3(BJ)": -15.4, "r²SCAN-D4": -15.2, "ωB97M(2)": -17.4, "CCSD(T)": -17.6}, "spread_across_methods_in_powers_of_ten": 2.4, "in_ωB97M-V": {"set_by": "the saddle", "ΔH_kJ_per_mol": 166, "log10_of_the_prefactor_of_exp(−ΔH/RT)_per_s": 1.6}}, "300 °C": {"log10_of_the_rate_per_s": {"ωB97M-V": -13.5, "PBE0-D3(BJ)": -12.3, "r²SCAN-D4": -12.2, "ωB97M(2)": -14.0, "CCSD(T)": -14.1}, "spread_across_methods_in_powers_of_ten": 2.0, "in_ωB97M-V": {"set_by": "the saddle", "ΔH_kJ_per_mol": 167, "log10_of_the_prefactor_of_exp(−ΔH/RT)_per_s": 1.7}}, "400 °C": {"log10_of_the_rate_per_s": {"ωB97M-V": -11.1, "PBE0-D3(BJ)": -10.1, "r²SCAN-D4": -10.0, "ωB97M(2)": -11.6, "CCSD(T)": -11.7}, "spread_across_methods_in_powers_of_ten": 1.7, "in_ωB97M-V": {"set_by": "the saddle", "ΔH_kJ_per_mol": 168, "log10_of_the_prefactor_of_exp(−ΔH/RT)_per_s": 1.9}}}, "species": [{"species": "SiH(NMe2)3", "name": "tris(dimethylamino)silane (3DMAS)", "formula": "C6H19N3Si", "spin": "singlet", "starts_relaxed": {"by the learned potential": 32, "by DFT, until clearly higher": 3}, "in_PBE0-D3(BJ)": {"bonds_to_the_centre": [{"ligand": "H", "count": 1, "distances_Å": {"Si–H": 1.49}, "bond_order": 0.85, "relaxed_force_constant_N_per_m": 272, "ligand's_intrinsic_charge_e": -0.19}, {"ligand": "NMe2", "count": 3, "distances_Å": {"Si–N": 1.72}, "bond_order": 0.83, "relaxed_force_constant_N_per_m": 409, "ligand's_intrinsic_charge_e": -0.37}], "angles_degrees": {"H–Si–N": [104, 118], "N–Si–N": [106, 120]}, "centre's_charge_e": {"intrinsic": 1.27, "Bader": 3.05}, "dipole_moment_D": 0.65, "highest_filled_level_eV": -5.84, "orbital_gap_eV": 5.58, "zero_point_energy_kJ_per_mol": 676.4, "entropy_at_298_K_J_per_mol_K": 493, "strongest_harmonic_infrared_bands_[cm⁻¹,km/mol]": [[1024, 388], [1248, 169], [1331, 208], [2979, 543], [3016, 316]], "atoms_Å": "Si 0.000 0.000 0.000; H -1.024 0.821 -0.705; C -0.105 -2.627 0.868; N -0.744 -1.541 0.170; C -1.816 -1.969 -0.690; H -0.821 -3.164 1.503; H 0.692 -2.250 1.511; H 0.335 -3.361 0.178; H -1.476 -2.673 -1.464; H -2.604 -2.472 -0.115; H -2.267 -1.111 -1.192; C 1.424 1.523 1.830; N 0.462 0.478 1.583; C -0.320 0.158 2.751; H 0.942 2.440 2.196; H 2.155 1.215 2.589; H 1.965 1.768 0.916; H -1.063 -0.602 2.516; H -0.846 1.041 3.141; H 0.318 -0.223 3.560; C 1.340 0.556 -2.359; N 1.406 0.160 -0.977; C 2.662 -0.445 -0.613; H 2.116 1.296 -2.594; H 1.482 -0.294 -3.043; H 0.372 1.007 -2.580; H 2.868 -1.353 -1.198; H 3.498 0.248 -0.779; H 2.662 -0.717 0.443"}}, {"species": "NH3", "name": "ammonia", "formula": "H3N", "smiles": "N", "spin": "singlet"}, {"species": "Si(NH2)(NMe2)3", "name": "aminotris(dimethylamino)silane", "formula": "C6H20N4Si", "spin": "singlet", "starts_relaxed": {"by the learned potential": 32, "by DFT, until clearly higher": 2}, "in_PBE0-D3(BJ)": {"bonds_to_the_centre": [{"ligand": "NH2", "count": 1, "distances_Å": {"Si–N": 1.719}, "bond_order": 0.84, "relaxed_force_constant_N_per_m": 383, "ligand's_intrinsic_charge_e": -0.38}, {"ligand": "NMe2", "count": 3, "distances_Å": {"Si–N": 1.719}, "bond_order": 0.8, "relaxed_force_constant_N_per_m": 406, "ligand's_intrinsic_charge_e": -0.38}], "angles_degrees": {"N–Si–N": [104, 105, 111, 112, 113]}, "centre's_charge_e": {"intrinsic": 1.51, "Bader": 3.16}, "dipole_moment_D": 0.59, "highest_filled_level_eV": -5.91, "orbital_gap_eV": 5.64, "zero_point_energy_kJ_per_mol": 722.9, "entropy_at_298_K_J_per_mol_K": 527, "strongest_harmonic_infrared_bands_[cm⁻¹,km/mol]": [[1024, 414], [1331, 213], [2970, 478], [2975, 150], [3011, 310]], "atoms_Å": "Si 0.000 0.000 0.000; N 1.667 0.293 0.297; H 2.193 -0.255 0.957; H 2.042 1.222 0.214; C -0.517 0.413 -2.689; N -0.548 0.922 -1.344; C -0.646 2.358 -1.280; H -0.489 -0.676 -2.683; H -1.415 0.721 -3.242; H 0.354 0.772 -3.257; H -0.683 2.690 -0.242; H -1.558 2.713 -1.779; H 0.204 2.857 -1.769; C 0.877 -2.439 -1.032; N -0.096 -1.692 -0.276; C -1.309 -2.428 -0.036; H 1.766 -1.834 -1.207; H 0.484 -2.759 -2.009; H 1.179 -3.347 -0.495; H -1.835 -2.682 -0.968; H -1.991 -1.849 0.588; H -1.098 -3.371 0.485; C -0.604 0.304 2.677; N -1.006 0.487 1.308; C -2.405 0.795 1.170; H 0.471 0.134 2.742; H -1.111 -0.550 3.150; H -0.836 1.193 3.277; H -2.654 1.736 1.679; H -3.047 0.015 1.606; H -2.667 0.898 0.117"}}, {"species": "H2", "name": "hydrogen", "formula": "H2", "smiles": "[H][H]", "spin": "singlet"}], "run_times": ["search over shapes, conformers and spins, with the learned potential OrbMol-v2, 4 runs (2 to 31 atoms): 10 to 141 s each on 4 vCPUs (AMD EPYC).", "PBE0-D3(BJ) relaxations and vibrations, in the DFT code, 2 runs (29 to 31 atoms): 75 to 102 s each on 16 vCPUs (AMD EPYC).", "single points in four functionals, with PBE0's charges and bond orders, in the DFT code, 3 runs (29 to 33 atoms): 69 to 95 s each on 16 vCPUs (AMD EPYC).", "PBE0-D3(BJ) relaxations and vibrations, in the DFT code, 2 runs (2 to 4 atoms): 3 to 7 s each on 4 vCPUs (AMD EPYC).", "single points in four functionals, with PBE0's charges and bond orders, in the DFT code, 2 runs (2 to 4 atoms): 10 to 15 s each on 4 vCPUs (AMD EPYC).", "CCSD(T) in a triple-zeta basis, and MP2 in a quadruple-zeta one, in the DFT code, 3 runs (29 to 33 atoms): 32 to 49 s each on one H200.", "CCSD(T) in a triple-zeta basis, and MP2 in a quadruple-zeta one, in the DFT code, 2 runs (2 to 4 atoms): 3 s each on 4 vCPUs (AMD EPYC).", "search for the saddle point, with the learned potential OrbMol-v2 (33 atoms): 1,068 s on 4 vCPUs (AMD EPYC).", "PBE0-D3(BJ) saddle search and vibrations, in the DFT code (33 atoms): 88 s on 16 vCPUs (AMD EPYC)."]}